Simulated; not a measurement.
{"formula": "SrCa2Pd6Pt3", "space_group": "R-3m", "property": "relaxed structure and formation energy", "method": {"name": "r²SCAN", "program": "our DFT code", "known_error": "On alloys and other crystals with few anions or none in our tests, it missed measured formation enthalpies by 0.05 eV per atom and volumes by 1.5% on average. Its competing phases and elements may have used any of our builds. Put on one zero, their energies agreed within 0.13 meV per atom in nine of ten, but about one magnetic run in fifty ended in another state."}, "notes": ["A learned potential took the relaxation's first steps, and DFT finished it. No distortion of lower symmetry was looked for, except any that an order of spins or orbitals brings, so the crystal may be unstable against one.", "The values with spin–orbit coupling rest on a further run, with no atom moved. All the others leave it out. In our tests on six compounds, our DFT code and VASP differed by 0.01 eV per atom on average in the coupling's effect on the formation energy.", "The hull is built from a list of measured and predicted phases of these elements, in the same method. Most of those were relaxed by a learned potential and then loosely by DFT, which in a few left the potential's cell as it was.", "In our tests the cohesive energies of 22 transition metals missed by 0.4 eV per atom on average, and a compound carries its elements' errors in proportion.", "The states at the Fermi level are averaged over about 0.1 eV.", "A label such as Pt1 counts that element's sites, in the structure's order.", "The formation energy is relative to fcc Sr (ferromagnetic in r²SCAN, unlike the real metal; the moments lower that metal by about 8 meV per Sr atom), fcc Ca, fcc Pd (ferromagnetic in r²SCAN, unlike the real metal; the moments lower that metal by about 10 meV per Pd atom) and fcc Pt.", "Our list of phases has no other structure of this formula, so none was compared."], "structure": {"cell": {"a": 5.422, "c": 26.325}, "sites": [["Sr", "3a", 0, 0, 0], ["Ca", "6c", 0, 0, 0.141], ["Pd", "18h", 0.1654, 0.8346, 0.2488], ["Pt", "3b", 0, 0, 0.5], ["Pt", "6c", 0, 0, 0.3322]], "relaxed_in": "r²SCAN", "before_relaxation": {"source": "a calculated one from the Open Quantum Materials Database", "space_group": "R-3m", "cell": {"a": 5.463, "c": 26.559}, "sites": [["Sr", "3a", 0, 0, 0], ["Ca", "6c", 0, 0, 0.1411], ["Pd", "18h", 0.1652, 0.8348, 0.2487], ["Pt", "3b", 0, 0, 0.5], ["Pt", "6c", 0, 0, 0.3323]]}}, "values": {"formation_energy_eV_per_atom": -0.623, "energy_above_hull_meV_per_atom": 66, "cohesive_energy_eV_per_atom": 4.59, "band_gap_eV": 0.0, "states_at_fermi_level_per_eV_per_atom": 0.69, "unenhanced_sommerfeld_coefficient_mJ_per_K2_per_mol_of_atoms": 1.62, "density_g_per_cm3": 10.34, "volume_Å3_per_atom": 18.62, "magnetic_order": "none", "formation_energy_with_spin_orbit_eV_per_atom": -0.609, "band_gap_with_spin_orbit_eV": 0.0, "states_at_fermi_level_with_spin_orbit_per_eV_per_atom": 0.67, "dimensions_of_bonding": 3, "is_polar": false, "nearest_neighbours_Å": {"Pd–Pt": 2.68, "Ca–Pd": 3.09, "Sr–Pt": 3.13}, "neighbours": {"Sr": "6 Pt at 3.13 Å, 12 Pd at 3.51 Å and 2 Ca at 3.71 Å", "Ca": "9 Pd (6 at 3.09 and 3 at 3.23 Å), 3 Pt at 3.20 Å, 3 Ca at 3.41 Å and 1 Sr at 3.71 Å", "Pd": "3 Pt (1 at 2.68, 1 at 2.69 and 1 at 2.75 Å), 4 Pd (2 at 2.69 and 2 at 2.73 Å), 3 Ca (2 at 3.09 and 1 at 3.23 Å) and 2 Sr at 3.51 Å [icosahedron]", "Pt1": "6 Pd at 2.68 Å and 6 Ca at 3.20 Å [icosahedron]", "Pt2": "6 Pd (3 at 2.69 and 3 at 2.75 Å), 3 Sr at 3.13 Å and 3 Pt at 3.13 Å"}, "lowest_mixture_of_other_formulas": [{"formula": "SrCa2Pd8Pt", "space_group": "R-3m", "share_of_atoms": 0.667, "formation_energy_eV_per_atom": -0.618, "structure_is_from": "OQMD"}, {"formula": "SrCa2Pd2Pt7", "space_group": "R-3m", "share_of_atoms": 0.333, "formation_energy_eV_per_atom": -0.831, "structure_is_from": "OQMD"}], "energy_above_that_mixture_meV_per_atom": 66}, "notes_on_the_results": {"notes": ["No lower state came from starting with parallel or opposed spins."]}, "run_times": {"relaxation_and_ground_state": ["The learned potential PET-MAD, first guess at the structure, which DFT may not use (12 atoms): 13 s on 4 vCPUs (AMD EPYC).", "Our DFT code, r²SCAN single point, 9 runs (12 atoms): from 13 s (196 k-points, light settings) to 63 s (196 k-points, spin-polarised, light settings) on 4 vCPUs, summing to 5.1 min.", "Our DFT code, r²SCAN single point, 3 runs (24 atoms, spin-polarised, light settings): from 22 s (98 k-points) to 29 s (100 k-points) on 16 vCPUs (AMD EPYC), summing to 76 s.", "Our DFT code, r²SCAN relaxation (12 atoms, 196 k-points, 4 steps): 10 s on 16 vCPUs (AMD EPYC).", "Our DFT code, r²SCAN single point with band energies (12 atoms, 242 k-points, bands at 98 k-points): 13 s on 16 vCPUs (AMD EPYC).", "Our DFT code, r²SCAN single point with density of states (12 atoms, 108 k-points, 864-point k-mesh for the density of states): 11 s on 16 vCPUs (AMD EPYC).", "Our DFT code, r²SCAN+SOC single point with density of states (12 atoms, 108 k-points, 864-point k-mesh for the density of states): 30 s on 16 vCPUs (AMD EPYC).", "Together these used 59 vCPU-minutes."]}}